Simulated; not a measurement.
{"subject": "Diffusion of one Ru adatom on Mo(110) with Zr in a quarter of its top layer", "series": ["Adatoms on Mo(110) with Zr in a quarter of its top layer, in which the adatom changes", "Ru adatoms on Mo(110), with a solute in a quarter of its top layer, in which the solute changes"], "substrate": "The cell has Mo₆₀Zr₄ and one adatom, in 10.89 × 10.89 Å at 109°, and is 22.2 Å high. It was cut from the bcc crystal (a = 3.143 Å in r²SCAN+rVV10), with close-packed rows along x, and its lowest 32 atoms are held. The added element's arrangement is a chosen model, p(2×2), and wasn't compared with others, such as mixed, clustered or misfitted ones. The clean slab was relaxed in each semilocal method, also from one random shake, which found nothing lower by over 0.02 eV. No other reconstruction was tried, whatever the real face does.", "method": {"r²SCAN+rVV10": "Plane-wave PAW in the DFT code, with a cutoff of 450 eV (the middle of a smooth one), 3 × 3 k-points centred on Γ, Gaussian smearing of 0.15 eV extrapolated to zero, and a dipole correction. Spin is collinear, with a free moment. Each site and saddle is converged to 0.03 eV/Å on DFT's own forces, and each saddle's DFT curvature along its path is negative or nearly zero, unless a doubt says otherwise. Forces had an SCF tolerance of 1e-6 eV an atom, which is looser than the default. Each energy had the default, and the program's search for lower electronic states.", "PBEsol": "Converged in the same way at its own lattice constant (-0.4%), with a cutoff of 420 eV. Its points began at r²SCAN+rVV10's, and it had no search of its own for other sites or paths.", "RPBE": "Converged in the same way at its own lattice constant (+1.0%), with a cutoff of 420 eV. Its points began at r²SCAN+rVV10's, and it had no search of its own for other sites or paths.", "search": "The learned potential PET-MAD-S v1.6.0 and then PET-OMAD-S v1.0.0, corrected to this case's 20 r²SCAN+rVV10 points, proposed the structures. From 14 unlike places it found 2 sites and traced 4 paths between sites, and 2 exchanges with one surface atom, of which DFT followed the lowest if it came within about 0.6 eV of the hops. Every energy here is DFT's, but which sites a saddle joins, and the stability of each point in other directions, rest on that corrected potential. An exchange that DFT didn't follow can still end far below the adatom's lowest site.", "left_out": "The energies have no zero-point or thermal part, and no spin–orbit coupling. The cell is neutral, and the surface has no defects but those named."}, "known_errors": ["No measurement on a strained, capped, alloyed or partly covered metal was compared. Against 87 measured barriers on flat faces, mostly of metals, r²SCAN+rVV10's median error is 26% (0.08 eV), more often too high than too low, which misses our mark of 20%. Between cases that share an adatom or a substrate and differ by over 0.1 eV, it has the right order in 169 of 186 pairs, with a mean error of 47% of the mean difference. The measurements have errors too, and those of different laboratories sometimes differ severalfold. On the 67 that all three have, the median errors are 25% in r²SCAN+rVV10, 26% in PBEsol and 19% in RPBE.", "Against 26 measured adsorption energies of metal atoms, nearly all on metals, r²SCAN+rVV10's median error is 26% (0.53 eV; always guessing the measured median gives 15%), and it binds too strongly in 21. That misses our mark of 10%.", "A harder search from other starts, begun on another potential, was made for 24 random cases of this sort. It changed none of 31 barriers by over 0.03 eV, and 2 more had a value in only one of the searches. Rearranged structures are only met by chance, and it met one over 0.1 eV below the usual search's lowest in 1 of those cases. In one its lowest site was 1.6 eV (20%) higher.", "In 15 random cases on flat metals, two more layers with a finer k-mesh and more vacuum changed barriers by a mean of 0.01 eV (2% of their mean size) and at most 0.03 eV, and adsorption energies by a mean of 0.04 eV (1% or less of their mean size) and at most 0.14 eV. In 1 case the larger cell gave no barrier. In one more the two cells' lowest sites were unlike structures, 2.8 eV apart.", "In 11 random cases on flat metals, a wider cell changed barriers by a mean of 0.01 eV (3% of their mean size) and at most 0.07 eV, and adsorption energies by a mean of 0.04 eV (1% of their mean size) and at most 0.11 eV. In one more the two cells' lowest sites were unlike structures, 1.1 eV apart."], "meanings": "An adsorption energy is from the clean slab and the free atom, and is negative where the atom binds. A barrier for hopping is the highest saddle on the lowest route that was found from the adatom's lowest site to a copy of it, less that site's energy. A structure counts as rearranged, and not as a site, if an atom of the slab has left its place, or if the adatom lies over 2 Å below where it would touch the slab from above (by covalent radii).", "energies_eV": {"barrier for hopping, in the easiest direction": {"r²SCAN+rVV10": 1.519, "PBEsol": 1.512, "RPBE": 1.385}, "adsorption energy": {"r²SCAN+rVV10": -6.309, "PBEsol": -7.29, "RPBE": -5.862}}, "agreement_between_methods": ["The barrier for hopping spans 0.134 eV among these 3 methods, or 9% of their mean size.", "The adsorption energy spans 1.428 eV among these 3 methods, or 22% of their mean size.", "They agree on the sign of each energy that more than one of them gives."], "rates_per_second": {"about": "At 25, 100, 250 and 400 °C, for crossing one copy of that saddle from the site that its barrier counts from, by transition-state theory with no tunnelling or recrossing. Every method takes r²SCAN+rVV10's prefactors, which treat the adatom alone, on a held slab, as a quantum harmonic oscillator. The prefactors haven't been checked against measurements, and an error of 0.1 eV in a barrier changes a rate 49-fold at 25 °C and 5.6-fold at 400 °C.", "hopping, in the easiest direction": {"prefactor": "2.4e12, 2.4e12, 2.4e12, 2.3e12 (from vibrations of 2.4, 3.2 and 6.7 THz at the site, and 3.2 and 6.9 THz across the saddle)", "r²SCAN+rVV10": "5.0e-14, 7.2e-9, 5.5e-3, 1.0e1", "PBEsol": "6.5e-14, 8.9e-9, 6.4e-3, 1.1e1", "RPBE": "9.1e-12, 4.6e-7, 1.1e-1, 1.0e2", "fastest_over_slowest": "1.8e2, 65, 20, 10"}}, "routes_in_r²SCAN+rVV10": {"barrier for hopping, in the easiest direction": "Routes of this height span the whole plane. On the corrected potential one of them has 2 moves, of 2.2 and 3.2 Å, and advances by (-5.5, 0.0) Å."}, "sites_and_saddles_in_r²SCAN+rVV10": {"lowest site": {"place": "0.3 Å from a threefold site", "nearest_neighbours_A": "2 Mo at 2.41, 1 Mo at 2.58, 1 Zr at 3.01", "height_over_the_clean_slab's_outermost_atom_A": 1.47, "most_displaced_atom_of_the_slab": "Mo, by 0.08 Å", "adatom's_Bader_charge_e": -0.79, "adatom's_Hirshfeld_moment_muB": 0.0, "change_in_the_work_function_eV": -0.17, "atoms_around_the_adatom_A": "Ru 0.00 0.00 0.00; Mo 1.27 1.03 -1.76; Mo -0.54 -1.54 -1.76; Mo -1.52 1.07 -1.79; Zr 2.16 -1.53 -1.43; Zr 0.36 3.60 -1.45; Zr -3.27 -1.54 -1.45; Mo 0.38 -0.27 -3.94"}, "saddle of the hop": {"energy_over_the_lowest_site_eV": 1.519, "place": "0.5 Å from a short bridge", "nearest_neighbours_A": "1 Mo at 2.22, 1 Zr at 2.52", "height_over_the_clean_slab's_outermost_atom_A": 1.61, "most_displaced_atom_of_the_slab": "Mo, by 0.09 Å", "adatom's_Bader_charge_e": -0.69, "adatom's_Hirshfeld_moment_muB": 0.0, "change_in_the_work_function_eV": -0.1, "adatom's_rough_share_of_the_motion_along_the_path": 0.94, "atoms_around_the_adatom_A": "Ru 0.00 0.00 0.00; Mo -0.94 0.08 -2.01; Zr 1.92 0.09 -1.64; Mo 0.03 -2.45 -1.89; Mo 0.91 2.61 -1.90; Mo -1.82 2.65 -1.95; Zr -3.64 0.08 -1.58; Mo -2.70 -2.48 -1.99"}, "other site 1": {"energy_over_the_lowest_site_eV": 0.682, "place": "0.4 Å from a long bridge (the lattice's own site)", "nearest_neighbours_A": "1 Mo at 2.28, 1 Zr at 2.53", "height_over_the_clean_slab's_outermost_atom_A": 1.52, "most_displaced_atom_of_the_slab": "Mo, by 0.11 Å", "adatom's_Bader_charge_e": -0.76, "adatom's_Hirshfeld_moment_muB": 0.0, "change_in_the_work_function_eV": -0.11, "atoms_around_the_adatom_A": "Ru 0.00 0.00 0.00; Mo 0.70 1.06 -1.89; Zr -1.18 -1.60 -1.57; Mo 1.52 -1.56 -1.79; Mo -2.04 0.96 -1.79; Mo 3.40 1.01 -1.89; Mo -0.24 -0.27 -4.04; Mo -0.24 3.59 -1.89"}}, "clean_surface": {"work_function_eV": {"r²SCAN+rVV10": 4.43, "PBEsol": 4.38, "RPBE": 4.12}, "top_layer's_d_band_centre_from_the_Fermi_level_eV": {"r²SCAN+rVV10": {"Mo": -0.04, "Zr": 1.48}}}, "free_atom": {"moment_muB": {"r²SCAN+rVV10": 4.0, "PBEsol": 4.0, "RPBE": 4.0}}, "run_times": ["r²SCAN+rVV10 relaxation of a bulk metal in the DFT code (1 atoms): 9 s on 8 vCPUs (AMD EPYC).", "r²SCAN+rVV10 relaxation of a clean slab (64 atoms): 456 s on 16 vCPUs (AMD EPYC).", "search for sites and paths on the learned potential PET-MAD-S v1.6.0 (65 atoms): 265 s on 8 vCPUs (AMD EPYC).", "r²SCAN+rVV10 single points that steer the search in the DFT code, 7 runs (65 atoms): 227 to 845 s each on 16 vCPUs (AMD EPYC, AMD EPYC 9755, Intel Xeon, Intel Xeon Platinum 8488C).", "search for sites and paths on the learned potential PET-OMAD-S v1.0.0, corrected to the DFT points so far, 3 runs (65 atoms): 159 to 376 s each on 8 vCPUs (AMD EPYC).", "r²SCAN+rVV10 points that settle a minimum, and its search for lower states, in the DFT code, 2 runs (65 atoms): 561 to 620 s each on 16 vCPUs (AMD EPYC).", "r²SCAN+rVV10 points that settle a saddle, and its search for lower states, in the DFT code (65 atoms): 1,236 s on 16 vCPUs (Intel Xeon).", "r²SCAN+rVV10 single point of a clean slab, with the search for lower states, in the DFT code (64 atoms): 396 s on 16 vCPUs (AMD EPYC).", "r²SCAN+rVV10 states of a free atom in the DFT code (1 atoms): 40 s on 8 vCPUs (AMD EPYC).", "r²SCAN+rVV10 single points for the adatom's vibrations in the DFT code, 2 runs (65 atoms): 322 to 478 s each on 16 vCPUs (AMD EPYC, Intel Xeon 6975P-C).", "PBEsol relaxation of a bulk metal in the DFT code (1 atoms): 7 s on 8 vCPUs (AMD EPYC).", "PBEsol relaxation of a clean slab, 2 runs (64 atoms): 41 to 351 s each on 16 vCPUs (Intel Xeon).", "PBEsol single point of a clean slab, with the search for lower states, in the DFT code (64 atoms): 297 s on 16 vCPUs (Intel Xeon).", "PBEsol states of a free atom in the DFT code (1 atoms): 14 s on 8 vCPUs (AMD EPYC).", "PBEsol points that settle a minimum, and its search for lower states, in the DFT code (65 atoms): 255 s on 16 vCPUs (AMD EPYC).", "PBEsol points that settle a saddle, and its search for lower states, in the DFT code (65 atoms): 493 s on 16 vCPUs (Intel Xeon).", "RPBE relaxation of a bulk metal in the DFT code (1 atoms): 7 s on 8 vCPUs (AMD EPYC).", "RPBE relaxation of a clean slab, 2 runs (64 atoms): 23 to 224 s each on 16 vCPUs (AMD EPYC).", "RPBE single point of a clean slab, with the search for lower states, in the DFT code (64 atoms): 213 s on 16 vCPUs (AMD EPYC).", "RPBE states of a free atom in the DFT code (1 atoms): 16 s on 8 vCPUs (AMD EPYC).", "RPBE points that settle a minimum, and its search for lower states, in the DFT code (65 atoms): 271 s on 16 vCPUs (AMD EPYC).", "RPBE points that settle a saddle, and its search for lower states, in the DFT code (65 atoms): 364 s on 16 vCPUs (AMD EPYC)."]}